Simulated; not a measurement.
{"film": "amorphous Sn–Zn oxide (Sn:Zn = 1:2)", "defect": "one added H", "series": "Added H atoms in amorphous Sn–Zn oxide (Sn:Zn = 1:2), from site to site", "method": "Plane-wave PAW DFT in our DFT code, at the one k-point (¼, ¼, ¼) and at the film's own fixed lattice. r²SCAN found the structures, with the middle of a smooth cutoff at 330 eV in the searches and then at 540 eV. HSE06, DD-PBE0 and HISS are single points at those structures, at 510 eV. DD-PBE0 has 1/ε∞ = 0.269 of exact exchange, by the film's calculated ε∞, and HISS is a double range-separated hybrid. An even number of electrons was relaxed without spin, and then tested for a lower magnetic state in r²SCAN, but in the hybrids only at saddles with a narrow gap. \"HSE06, relaxed\" is no single point, but has each structure converged again in HSE06. At each charge DFT relaxed starting structures about the site, and for a full shell that stayed there a learned potential proposed more. The lowest form at the site was taken, which needn't be the lowest in the cell. Where hops were searched, it then settled, step by step, into any lower minimum that it reaches with its electrons kept, either over less than 0.2 eV or, if that minimum is no hop away, by a way no higher than its lowest hop. Values are for the settled form unless they say otherwise. H was searched throughout one sphere, of radius 3.5 Å about an O, so its forms lie at different places. At +1 it's a hydroxyl. At −1 it was searched as H⁻ on metal, and separately as a hydroxyl beside two electrons that metals trap within 4.2 Å of the H, and a level takes the lower of those in each method unless it says otherwise. That second search mostly began by drawing two metals together as the O between them made way, or by making room for a lone pair on any Sn, Sb or Ge. It had no learned potential, hops or settling, so how fast its form arises is unknown, and charge 0 wasn't started from it. A hop moves an O or H by over 1.5 Å to another site, or changes what an H is bonded to. It keeps any trapped electrons at every minimum and saddle on its way, and in r²SCAN has a barrier back of at least 0.15 eV. Its barrier is r²SCAN's highest saddle over the start, with no zero-point energy or correction for images. Where it has several, those within 0.1 eV of that one were tested too, and some lower ones, as where its prefactor is large. Its rate adds the waiting time over any of them that lengthens the wait by a quarter or more in some method. An untested one may still be the slowest. A rate is along that one way, and counts no time in any minimum but the start. A hop's end may fall further. A single hop may be undone, so these aren't the activation energies of diffusion. Climbing-image nudged elastic bands (NEBs) ran towards the likeliest neighbouring minima. A saddle was sought at each hump, and any that converged was relaxed down both sides, until saddles, or NEBs with no hump, joined the two ends, or a few rounds had run. The lowest hops found are given, with each sort of end in turn. Rates are from harmonic transition-state theory with quantum modes and no thermal expansion, times Skodje and Truhlar's tunnelling factor for a parabolic barrier. A prefactor is one saddle's rate divided by exp(−barrier/kT), so it includes the zero-point energy, which the barrier leaves out. Every method's rate has r²SCAN's prefactor, in which any other mode within 15 cm⁻¹ of zero counts as 15. The modes are the whole cell's, at the lower cutoff. Structures and charges are r²SCAN's. A metal counts as bonded to O and to H within 2.6 and 2.35 Å for Sn and 2.5 and 2.25 Å for Zn. A bond to O is broken or made if it passes that by 0.15 Å on both sides. Coordinates are in Å from the O, the vacant site, the H or the middle of two H.", "film's_making": "The film is modelled by 6 cubic and periodic cells of 154 atoms, with no surface and no hydrogen of their own. They're fully oxidised (Sn at +4, Zn at +2), so no cation dopes them, and they have no carriers. A learned potential cooled each from a melt, at 30 K/ps from 1,900 to 700 K, at no pressure. Its cations began mixed at random, and cells so small can't show whether they would separate. 1 more of this film's cells was dropped for beginning to crystallise. r²SCAN relaxed the cells to zero pressure, though a cube keeps a shear stress, mostly of 1 to 2 GPa, and aged them: it put a vacancy (neutral, and +2) or a proton at each O, or a hydride beside each metal atom, relaxed, undid that and relaxed again, and kept forms that were over 0.04 eV lower with no O–O or metal–metal bond. A wider search can still find lower ones. A sputtered or ALD film isn't made so, and its structure may differ.", "known_errors": "A random sample of defects was repeated, across some tens of amorphous oxides of In or Sn with various other cations. At the same structures, 55 r²SCAN barriers differed in VASP by 0.04 eV (root mean square; 5% of their mean). Against the RPA at the same structures, 227 barriers differed by 14% of their mean in r²SCAN, 8% in HSE06, 7% in DD-PBE0 and 18% in HISS (root mean squares). On average r²SCAN's were 7% lower, and HISS's 7% higher. The following tests are of the same methods in amorphous In–Ga–Zn oxides, and not in this film. At 34 sites r²SCAN's search was repeated with twice the effort and another seed. Of their 50 lowest barriers, 37 stayed within 0.05 eV. The rest moved by a median of 24%, and three several-fold, mostly as the defect began in another form. At the full cutoff and with opposite finite differences, 12 hops' r²SCAN prefactors moved by 0.08 of a decade (root mean square; 20%), but the harmonic approximation itself wasn't tested. Converged again in cells eight times as large, in r²SCAN at the lower cutoff, 61 barriers moved by 0.10 eV (root mean square; 12% of their mean), and most where the defect rearranges the film widely. Nine more had saddles whose filled level lay over r²SCAN's conduction edge or within 0.3 eV of it, and at least four of those ionised. Even with their electrons kept at the defect, the nine fell by 25% on average (17% in HSE06 at those structures), and two by over 75%. ", "lab_check": "Nothing that this method gives for defects in this film has been checked against measurements. Against six measured amorphous oxides with Sn or Mg, HSE06's gaps were on average 31% too narrow, and HISS's and DD-PBE0's 12 and 15% off (root mean squares). What follows is of the same method in oxides of In, Ga and Zn alone. We found no measurement of single hops in a film, or of H⁻'s, so only H⁺'s long-range diffusion was tested. For H⁺ in crystalline In₂O₃, HSE06's diffusivity at 450 °C was 6 times the measured one, within our bar of 30 times, but its activation energy was 44% (0.21 eV) too high, which misses our bar of 25%. In amorphous InGaZnO₄, HSE06's diffusivity (a geometric mean of eight cells) was off from four measured ones by a factor of 12 (from the logarithms' root mean square), within the bar of 30, being about 12 times too low at 100 °C and 19 times too high at 400. Its activation energy was 54% (0.44 eV) over the slope through those four, which misses the bar of 25%, and the other methods' were 46 to 68% over. The search was widened after the first comparison, in which HSE06 had a factor of 14 and 61%. The four are from one study, by way of a later paper's figure, of films rich in H whose ratio we took to be 1:1:1, and don't lie on one line: deuterium's slope up to 200 °C is 0.89 eV, and H's from 300 °C is 1.29. In crystalline ZnO, where we set no bar as measured slopes disagree, HSE06's diffusivity at 300 °C was about 85 times two measured ones, which traps may lower. Models of films' anneals and transistors' drift that were built on like calculations have missed their tests against measurements.", "cell": {"atoms": "Sn22 Zn44 O88", "side_Å": 12.32, "film's_density_g/cm³": 5.98}, "site": "cell 4, site 106, an O that was chosen at random, apart from its cell's others", "charges": [{"charge": "+1", "start": {"hydrogen_is": "a hydroxyl", "hydrogen": [{"nearest_O_Å": 0.978, "next_O_Å": 2.01, "between_those_O_Å": 2.94, "nearest_O's_metals": "Zn at 1.94 Å (4 O), Sn at 2.12 Å (6 O)", "Bader_charge_e": 0.6}]}, "search": "17 relaxations at neighbouring places, 32 NEBs and 37 saddles", "hops": [{"hop": "the proton moves to another O", "saddles_on_the_way": 3, "H_moves_Å": [1.07], "film's_change": {"furthest_move": "Zn by 1.03 Å", "move_over_0.5_Å": "3 Zn", "bonds_broken": "3 Zn–O", "bonds_made": "4 Zn–O"}, "saddle": {"its_unstable_mode_moves_most": "H", "hydrogen": [{"nearest_O_Å": 1.246, "next_O_Å": 1.26, "between_those_O_Å": 2.5, "nearest_O's_metals": "Zn at 2.02 Å (4 O), Zn at 2.04 Å (5 O), Sn at 2.24 Å (6 O)", "Bader_charge_e": 0.61}], "atoms_within_3.5_Å_of_the_moving_H_xyz": "H 0.00 0.00 0.00; O 1.20 -0.29 0.18; O -1.24 0.22 -0.01; Zn -0.71 1.62 1.57; Zn 0.97 -2.32 0.25; Zn 2.26 0.55 -1.32; Zn -2.38 -1.36 -0.16; O -0.97 2.77 -0.11; O 1.16 2.02 1.87; O -1.55 -1.95 -1.89; Sn -2.44 1.75 -0.97; Sn 2.62 0.59 1.66; O -0.12 -2.51 2.32; O 1.54 2.09 -2.27; O -2.00 0.63 2.78", "imaginary_wavenumber_cm⁻¹": 1167}, "end": {"hydrogen_is": "a hydroxyl", "hydrogen": [{"nearest_O_Å": 0.991, "next_O_Å": 1.88, "between_those_O_Å": 2.86, "nearest_O's_metals": "Zn at 2.09 Å (4 O), Zn at 2.10 Å (5 O), Sn at 2.24 Å (6 O)", "Bader_charge_e": 0.61}]}, "end_over_the_start_eV": {"r²SCAN": 0.12, "HSE06": 0.16, "DD-PBE0": 0.16, "HISS": 0.2, "HSE06, relaxed": 0.16}, "barrier_eV": {"r²SCAN": 0.38, "HSE06": 0.47, "DD-PBE0": 0.5, "HISS": 0.64, "HSE06, relaxed": 0.47}, "barrier's_range_across_methods": {"eV": 0.27, "percent_of_their_mean": 55}, "repeats": [{"method": "Exact exchange with RPA correlation in our DFT code, on r²SCAN's orbitals, with a screening cutoff of 200 eV and at the same k-point and structures. The program warns of so coarse a mesh, but in one InGaZnO₄ cell a 2×2×2 one moved a level and two barriers by under 0.01 eV (about 1% of a barrier).", "barrier_eV": 0.5}], "zero-point_change_eV": -0.18, "other_saddles_that_slow_it": [{"over_r²SCAN's_highest_eV": {"r²SCAN": -0.35, "HSE06": -0.45, "DD-PBE0": -0.47, "HISS": -0.6}, "imaginary_wavenumber_cm⁻¹": 28, "zero-point_change_eV": -0.01, "prefactor_THz": {"100 °C": 2.4, "250 °C": 2.4, "400 °C": 2.4}}], "rates": {"100 °C": {"prefactor_THz": 8800.0, "log10_of_the_rate_per_second": {"r²SCAN": 10.9, "HSE06": 9.6, "DD-PBE0": 9.2, "HISS": 7.2, "HSE06, relaxed": 9.6}, "range_in_decades": 3.6, "H's_rate_over_D's": 4.2}, "250 °C": {"prefactor_THz": 1900.0, "log10_of_the_rate_per_second": {"r²SCAN": 11.5, "HSE06": 10.7, "DD-PBE0": 10.5, "HISS": 9.1, "HSE06, relaxed": 10.7}, "range_in_decades": 2.5, "H's_rate_over_D's": 2.5}, "400 °C": {"prefactor_THz": 880.0, "log10_of_the_rate_per_second": {"r²SCAN": 11.9, "HSE06": 11.4, "DD-PBE0": 11.2, "HISS": 10.1, "HSE06, relaxed": 11.3}, "range_in_decades": 1.8, "H's_rate_over_D's": 1.8}}, "notes": ["Its rates, and H's over D's (in r²SCAN), count the other saddle given too, while the barrier and the prefactor beside them are those of r²SCAN's highest alone. A height over it is from single points at both saddles, as the search left them, with spin tested only at a narrow gap. Relaxed HSE06 takes HSE06's."]}, {"hop": "the proton moves to another O", "saddles_on_the_way": 1, "at_the_highest": "a rearrangement on the way", "H_moves_Å": [2.28], "film's_change": {"furthest_move": "Zn by 1.49 Å", "move_over_0.5_Å": "4 Zn", "bonds_broken": "5 Zn–O", "bonds_made": "5 Zn–O"}, "saddle": {"its_unstable_mode_moves_most": "Zn", "hydrogen": [{"nearest_O_Å": 0.984, "next_O_Å": 1.71, "between_those_O_Å": 2.61, "nearest_O's_metals": "Zn at 1.97 Å (4 O), Sn at 2.10 Å (6 O), Zn at 2.30 Å (4 O)", "Bader_charge_e": 0.59}], "atoms_within_3.5_Å_of_the_moving_H_xyz": "H 0.00 0.00 0.00; O 0.39 -0.05 -0.90; O 0.17 0.39 1.66; Zn 1.68 1.29 0.45; Zn -0.34 -1.85 -1.22; O -0.49 -2.23 0.74; O -1.52 1.99 -0.07; Sn -0.43 1.59 -1.94; Sn -1.82 1.06 1.73; Sn 0.68 -1.53 2.25; O 1.17 2.45 -1.08; O -2.04 0.56 -2.43; O -2.31 -2.00 -1.29; Zn -3.21 -0.26 -1.03", "imaginary_wavenumber_cm⁻¹": 67}, "end": {"hydrogen_is": "a hydroxyl", "hydrogen": [{"nearest_O_Å": 1.083, "next_O_Å": 1.38, "between_those_O_Å": 2.46, "nearest_O's_metals": "Sn at 2.07 Å (5 O), Sn at 2.08 Å (5 O)", "Bader_charge_e": 0.63}]}, "end_over_the_start_eV": {"r²SCAN": 0.24, "HSE06": 0.24, "DD-PBE0": 0.25, "HISS": 0.26, "HSE06, relaxed": 0.24}, "barrier_eV": {"r²SCAN": 0.49, "HSE06": 0.52, "DD-PBE0": 0.53, "HISS": 0.61, "HSE06, relaxed": 0.52}, "barrier's_range_across_methods": {"eV": 0.11, "percent_of_their_mean": 21}, "zero-point_change_eV": -0.03, "rates": {"100 °C": {"prefactor_THz": 29.0, "log10_of_the_rate_per_second": {"r²SCAN": 6.8, "HSE06": 6.5, "DD-PBE0": 6.3, "HISS": 5.3, "HSE06, relaxed": 6.4}, "range_in_decades": 1.5, "H's_rate_over_D's": 0.9}, "250 °C": {"prefactor_THz": 27.0, "log10_of_the_rate_per_second": {"r²SCAN": 8.7, "HSE06": 8.4, "DD-PBE0": 8.3, "HISS": 7.6, "HSE06, relaxed": 8.4}, "range_in_decades": 1.1, "H's_rate_over_D's": 1.0}, "400 °C": {"prefactor_THz": 25.0, "log10_of_the_rate_per_second": {"r²SCAN": 9.7, "HSE06": 9.5, "DD-PBE0": 9.4, "HISS": 8.9, "HSE06, relaxed": 9.5}, "range_in_decades": 0.9, "H's_rate_over_D's": 1.0}}}, {"hop": "the proton moves to another O", "saddles_on_the_way": 3, "H_moves_Å": [3.98], "film's_change": {"furthest_move": "Zn by 1.34 Å", "move_over_0.5_Å": "4 Zn", "bonds_broken": "5 Zn–O", "bonds_made": "6 Zn–O"}, "saddle": {"its_unstable_mode_moves_most": "H", "hydrogen": [{"nearest_O_Å": 1.219, "next_O_Å": 1.23, "between_those_O_Å": 2.43, "nearest_O's_metals": "Sn at 2.04 Å (5 O), Sn at 2.35 Å (6 O)", "Bader_charge_e": 0.6}], "atoms_within_3.5_Å_of_the_moving_H_xyz": "H 0.00 0.00 0.00; O -0.81 0.86 0.28; O 0.81 -0.73 -0.57; Sn 0.28 0.64 -2.08; Sn -1.34 0.00 2.05; O 0.51 -0.72 2.41; Zn 2.59 0.00 -0.08; O 1.86 1.51 -1.22; O -1.39 -0.40 -2.30; Zn 0.23 -2.56 -0.99; Zn -2.57 -1.20 -0.88; O -2.98 -0.64 0.94; O -0.67 2.40 -2.05; Zn 1.23 3.08 -0.07; O 0.06 -3.24 0.87; Sn -1.99 2.75 -0.49", "imaginary_wavenumber_cm⁻¹": 963}, "end": {"hydrogen_is": "a hydroxyl", "hydrogen": [{"nearest_O_Å": 0.978, "next_O_Å": 1.91, "between_those_O_Å": 2.74, "nearest_O's_metals": "Sn at 2.13 Å (5 O), Sn at 2.25 Å (6 O), Sn at 2.54 Å (6 O)", "Bader_charge_e": 0.57}]}, "end_over_the_start_eV": {"r²SCAN": 0.77, "HSE06": 0.74, "DD-PBE0": 0.74, "HISS": 0.72, "HSE06, relaxed": 0.74}, "barrier_eV": {"r²SCAN": 0.95, "HSE06": 0.93, "DD-PBE0": 0.94, "HISS": 0.97, "HSE06, relaxed": 0.93}, "barrier's_range_across_methods": {"eV": 0.04, "percent_of_their_mean": 5}, "zero-point_change_eV": -0.12, "other_saddles_that_slow_it": [{"over_r²SCAN's_highest_eV": {"r²SCAN": 0.0, "HSE06": -0.03, "DD-PBE0": -0.04, "HISS": -0.12}, "imaginary_wavenumber_cm⁻¹": 402, "zero-point_change_eV": 0.0, "prefactor_THz": {"100 °C": 14.0, "250 °C": 16.0, "400 °C": 17.0}}], "rates": {"100 °C": {"prefactor_THz": 560.0, "log10_of_the_rate_per_second": {"r²SCAN": 0.4, "HSE06": 1.0, "DD-PBE0": 1.1, "HISS": 1.3, "HSE06, relaxed": 1.0}, "range_in_decades": 1.0, "H's_rate_over_D's": 1.3}, "250 °C": {"prefactor_THz": 230.0, "log10_of_the_rate_per_second": {"r²SCAN": 4.1, "HSE06": 4.5, "DD-PBE0": 4.5, "HISS": 4.7, "HSE06, relaxed": 4.5}, "range_in_decades": 0.6, "H's_rate_over_D's": 1.3}, "400 °C": {"prefactor_THz": 140.0, "log10_of_the_rate_per_second": {"r²SCAN": 6.1, "HSE06": 6.4, "DD-PBE0": 6.5, "HISS": 6.6, "HSE06, relaxed": 6.4}, "range_in_decades": 0.4, "H's_rate_over_D's": 1.4}}, "notes": ["Its rates, and H's over D's (in r²SCAN), count the other saddle given too, while the barrier and the prefactor beside them are those of r²SCAN's highest alone. A height over it is from single points at both saddles, as the search left them, with spin tested only at a narrow gap. Relaxed HSE06 takes HSE06's."]}]}, {"charge": "−1", "start": {"hydrogen_is": "H on metal", "hydrogen": [{"nearest_O_Å": 2.462, "its_metals": "Sn at 1.80 Å (5 O), Zn at 2.20 Å (4 O)", "Bader_charge_e": -0.43}]}, "search": "22 relaxations at neighbouring places, 12 NEBs and 21 saddles", "ionising": "It can give electrons to the conduction band, as it becomes a hydroxyl. In r²SCAN the lowest such way found has its top 0.90 eV over the start. That is only an upper bound, and has no rate, since the band lies well over its true edge at this k-point. That way is lower than any hop that was found at this charge, so in r²SCAN it would probably ionise first.", "hops": [{"hop": "from H on metal to a hydroxyl", "saddles_on_the_way": 1, "H_moves_Å": [2.39], "film's_change": {"furthest_move": "O by 1.01 Å", "move_over_0.5_Å": "1 O and 1 Zn", "bonds_broken": "1 Sn–O and 1 Zn–O", "bonds_made": "1 Zn–O"}, "saddle": {"its_unstable_mode_moves_most": "H", "hydrogen": [{"nearest_O_Å": 1.547, "its_metals": "Sn at 1.83 Å (4 O), Zn at 2.25 Å (4 O)", "Bader_charge_e": -0.11}], "atoms_within_3.5_Å_of_the_moving_H_xyz": "H 0.00 0.00 0.00; O 0.89 -1.26 0.14; Sn -1.22 1.29 0.42; Zn 2.24 0.15 0.05; Zn -1.43 -1.24 -1.23; O -2.42 0.52 -1.11; O -0.19 1.91 2.10; O -1.55 -2.47 0.41; Zn 1.24 0.48 -2.67; O -0.25 -1.06 -2.79; O 2.15 2.06 0.43; Sn 0.31 -2.81 1.36; O -2.57 0.54 1.81; O 2.73 -0.40 -1.75; O -0.46 -1.53 2.88; Zn -0.01 0.48 3.35; Zn -2.36 -1.40 2.00; Zn 2.42 -2.32 -0.94", "imaginary_wavenumber_cm⁻¹": 641}, "end": {"hydrogen_is": "a hydroxyl", "hydrogen": [{"nearest_O_Å": 0.975, "next_O_Å": 2.52, "between_those_O_Å": 2.82, "nearest_O's_metals": "Zn at 2.05 Å (4 O), Sn at 2.12 Å (6 O), Zn at 2.31 Å (5 O)", "Bader_charge_e": 0.5}], "trapped_electrons": {"of_the_highest_filled_level": "Sn with 4 O has 21% (and gains 0.93 e)"}}, "end_over_the_start_eV": {"r²SCAN": 0.19, "HSE06": 0.17, "DD-PBE0": 0.19, "HISS": 0.32, "HSE06, relaxed": 0.17}, "barrier_eV": {"r²SCAN": 1.08, "HSE06": 1.11, "DD-PBE0": 1.12, "HISS": 1.21, "HSE06, relaxed": 1.11}, "barrier's_range_across_methods": {"eV": 0.14, "percent_of_their_mean": 12}, "repeats": [{"method": "Exact exchange with RPA correlation in our DFT code, on r²SCAN's orbitals, with a screening cutoff of 200 eV and at the same k-point and structures. The program warns of so coarse a mesh, but in one InGaZnO₄ cell a 2×2×2 one moved a level and two barriers by under 0.01 eV (about 1% of a barrier).", "barrier_eV": 1.21}], "zero-point_change_eV": -0.04, "rates": {"100 °C": {"prefactor_THz": 54.0, "log10_of_the_rate_per_second": {"r²SCAN": -0.8, "HSE06": -1.2, "DD-PBE0": -1.5, "HISS": -2.7, "HSE06, relaxed": -1.2}, "range_in_decades": 1.8, "H's_rate_over_D's": 1.9}, "250 °C": {"prefactor_THz": 38.0, "log10_of_the_rate_per_second": {"r²SCAN": 3.2, "HSE06": 2.9, "DD-PBE0": 2.7, "HISS": 1.9, "HSE06, relaxed": 2.9}, "range_in_decades": 1.3, "H's_rate_over_D's": 1.6}, "400 °C": {"prefactor_THz": 33.0, "log10_of_the_rate_per_second": {"r²SCAN": 5.4, "HSE06": 5.2, "DD-PBE0": 5.1, "HISS": 4.4, "HSE06, relaxed": 5.2}, "range_in_decades": 1.0, "H's_rate_over_D's": 1.5}}, "notes": ["At the end, in r²SCAN, the highest filled level lies over the conduction edge or within 0.3 eV of it, so in a larger cell the band may take its electrons."]}, {"hop": "H moves among the metals", "saddles_on_the_way": 1, "H_moves_Å": [3.43], "film's_change": {"furthest_move": "O by 1.48 Å", "move_over_0.5_Å": "2 O", "bonds_broken": "1 Sn–O and 2 Zn–O", "bonds_made": "1 Sn–O"}, "saddle": {"its_unstable_mode_moves_most": "H", "hydrogen": [{"nearest_O_Å": 2.283, "its_metals": "Zn at 1.65 Å (3 O), Zn at 1.99 Å (4 O), Sn at 2.14 Å (5 O)", "Bader_charge_e": -0.46}], "atoms_within_3.5_Å_of_the_moving_H_xyz": "H 0.00 0.00 0.00; Zn -0.87 0.51 -1.30; Zn 0.09 -1.95 0.42; Sn -0.13 0.61 2.05; O 1.16 -0.94 1.73; O -2.03 0.79 1.15; O 1.17 -1.88 -1.22; O -0.18 2.26 -1.15; Zn 2.56 -0.21 -1.04; O -1.85 -2.39 0.20; O -0.05 0.01 -3.08; Zn -3.07 -0.70 0.22; O -2.81 0.22 -1.48; O -0.42 2.63 2.00; Zn 1.29 3.14 -0.34; O 2.86 1.74 -0.90", "imaginary_wavenumber_cm⁻¹": 65}, "end": {"hydrogen_is": "H on metal", "hydrogen": [{"nearest_O_Å": 2.226, "its_metals": "Zn at 1.59 Å (4 O), Zn at 1.77 Å (4 O)", "Bader_charge_e": -0.43}]}, "end_over_the_start_eV": {"r²SCAN": 1.0, "HSE06": 1.04, "DD-PBE0": 1.05, "HISS": 1.11, "HSE06, relaxed": 1.03}, "barrier_eV": {"r²SCAN": 1.16, "HSE06": 1.21, "DD-PBE0": 1.23, "HISS": 1.32, "HSE06, relaxed": 1.21}, "barrier's_range_across_methods": {"eV": 0.16, "percent_of_their_mean": 13}, "zero-point_change_eV": -0.01, "rates": {"100 °C": {"prefactor_THz": 8.2, "log10_of_the_rate_per_second": {"r²SCAN": -2.7, "HSE06": -3.4, "DD-PBE0": -3.7, "HISS": -4.9, "HSE06, relaxed": -3.4}, "range_in_decades": 2.2, "H's_rate_over_D's": 1.0}, "250 °C": {"prefactor_THz": 8.4, "log10_of_the_rate_per_second": {"r²SCAN": 1.8, "HSE06": 1.3, "DD-PBE0": 1.1, "HISS": 0.2, "HSE06, relaxed": 1.3}, "range_in_decades": 1.6, "H's_rate_over_D's": 1.0}, "400 °C": {"prefactor_THz": 8.4, "log10_of_the_rate_per_second": {"r²SCAN": 4.3, "HSE06": 3.9, "DD-PBE0": 3.7, "HISS": 3.0, "HSE06, relaxed": 3.9}, "range_in_decades": 1.2, "H's_rate_over_D's": 1.0}}}]}], "note_on_the_runs": "A run of rough relaxations has up to four, with the time of all and the steps of the longest.", "run_times": ["rough r²SCAN relaxations of a search, in our DFT code, 11 runs (155 atoms): 219 to 1,749 s each on 4 vCPUs (AMD EPYC, Intel Xeon).", "rough r²SCAN bands, with their saddles and descents, in our DFT code, 44 runs (155 atoms): 161 to 7,258 s each on 4 vCPUs (AMD EPYC, Intel Xeon).", "r²SCAN saddle search and single point, in our DFT code, 6 runs (155 atoms): 247 to 646 s each on 8 vCPUs (AMD EPYC, Intel Xeon).", "single points in HSE06, DD-PBE0, HISS, with the search for lower states, in our DFT code, 10 runs (155 atoms): 38 to 59 s each on one H100.", "HSE06 saddle search and single point, in our DFT code, 5 runs (155 atoms): 25 to 31 s each on one H100.", "r²SCAN relaxation and single point, in our DFT code, 5 runs (155 atoms): 141 to 362 s each on 8 vCPUs (AMD EPYC, Intel Xeon).", "HSE06 relaxation and single point, in our DFT code, 5 runs (155 atoms): 20 to 33 s each on one H100.", "the whole cell's rough r²SCAN force constants, by finite differences, in our DFT code, 9 runs (155 atoms): 141 to 182 s each on one H100.", "single point with r²SCAN, then the RPA, in our DFT code, 4 runs (155 atoms): 69 to 78 s each on one H100.", "single points in r²SCAN, HSE06, DD-PBE0, HISS, with the search for lower states, in our DFT code, 4 runs (155 atoms): 38 to 47 s each on one H100."]}